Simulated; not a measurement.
{"formula": "Rb2TeO4", "space_group": "Ama2", "property": "effective masses", "method": {"name": "r²SCAN without spin–orbit coupling or phonons, as the bare bands' conductivity masses, averaged over each edge's carriers at 300 K", "program": "The DFT code and BoltzTraP2 26.3.1", "known_error": "We have no test on bands as narrow as its holes', whose masses depend strongly on the functional, and whose real carriers often hop as small polarons, while in our tests the electrons' masses of 12 semiconductors were 8% off HSE06's."}, "notes": ["A carrier's mass is the harmonic mean over directions.", "The distance to the next band is the least at one k-point, among the states within 0.1 eV of the edge.", "Coordinates of k are in the reciprocal axes of the conventional cell.", "The remaining notes are on the crystal's structure and ground state.", "The gap in r²SCAN is typically 20 to 30% too narrow, by our tests."], "structure": {"cell": {"a": 8.476, "b": 10.936, "c": 6.692}, "sites": [["Rb", "4a", 0, 0, 0], ["Rb", "4b", 0.25, 0.1944, 0.4887], ["Te", "4b", 0.25, 0.3498, 0.0181], ["O", "4b", 0.25, 0.4236, 0.7731], ["O", "4b", 0.25, 0.4688, 0.2098], ["O", "8c", 0.0766, 0.2545, 0.0555]], "relaxed_in": "r²SCAN", "starting_structure": "a calculated one, made by putting other elements into a structure from the Materials Project or the Crystallography Open Database and relaxing it with the learned potential PET-OMat"}, "values": {"electron_mass_mₑ": 0.65, "electron_masses_by_direction_mₑ": {"along c": 0.63, "along b": 0.66, "along a": 0.66}, "electron_density_of_states_mass_mₑ": 0.63, "effective_density_of_conduction_states_at_300_K_per_cm3": 1.3e+19, "conduction_bottom_at": "Γ", "distance_to_the_next_conduction_band_eV": 0.93, "hole_mass_mₑ": 11, "hole_masses_by_direction_mₑ": {"along a": 5.4, "along c": 18, "along b": 26}, "hole_density_of_states_mass_mₑ": 13, "effective_density_of_valence_states_at_300_K_per_cm3": 1.1e+21, "valence_top_at": "near k = (0, 0.48, 0)", "distance_to_the_next_valence_band_eV": 0.0}, "ground_state": {"method": "r²SCAN", "program": "dft", "energy_above_hull_meV_per_atom": 15, "magnetic_order": "none"}, "notes_on_the_results": {"notes": ["The remaining notes are on the crystal's structure and ground state.", "The crystal lies 15 meV per atom above another structure of this formula, one built by analogy with a form of Li₂TeO₄, in space group P4_122."]}, "run_times": {"this_property": ["r²SCAN single point with band energies, 2 runs (14 atoms, 45 k-points): 7 s (bands at 1 k-point) and 13 s (bands at 40 k-points) on 4 vCPUs (AMD EPYC).", "r²SCAN single point with band energies, 4 runs (14 atoms, 45 k-points): from 14 s (bands at 79 k-points) to 52 s (bands at 320 k-points) on 16 vCPUs, summing to 2.0 min.", "BoltzTraP2, band interpolation and Boltzmann transport (14 atoms, 7 bands, 266 irreducible k-points): 4 s on 4 vCPUs (AMD EPYC).", "Together these used 34 vCPU-minutes."]}}